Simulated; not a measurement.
{"film": "amorphous In–Ga–Zn oxide (In:Ga:Zn = 3:2:1)", "defect": "one added H", "method": "Plane-wave PAW DFT in VASP 6.6.1, with the potentials In_d, Ga_d_GW, Zn, O and H, at 450 eV, in a periodic amorphous cell of about 72 metal atoms, made self-consistent at the one k-point (¼, ¼, ¼). Each run begins with a rough one in PBEsol, which in a charged cell gives a BRMIX warning, as it starts from neutral atoms. Every run is a single point at a structure that r²SCAN relaxed in our DFT code, in a cell that a learned potential had quenched. A defect's structure is a minimum from a search about one site. It needn't be the lowest there, nor its charge the stable one. The cell has one defect for about 100 O, and a uniform background cancels any charge. Its O are matched to the perfect film's by the least movement, which also names any vacant site, and a distance from the defect is from the nearest of that site and its H. r²SCAN and LAK are meta-GGAs, and HSE06 is a screened hybrid. A quadrupole coupling, as NMR sees it, is C_Q = eQV_zz/h, where V_zz is the largest principal value in size of the electric field gradient at the nucleus, with the atoms at rest and no spin. η is that tensor's asymmetry, from 0 to 1, and near 1 the sign of C_Q means little. Q is 2.85783 for ²H, −25.58 for ¹⁷O, 772 for ¹¹⁵In, 107 for ⁷¹Ga and 122 for ⁶⁷Zn, in mb (Pyykkö, Mol. Phys. 116, 1328, 2018), the last good to 8%. The cores are frozen, so their polarisation is left out. The atoms described are any H, any hydroxyl's O, the nearest metal to any H on metal and, where electrons are trapped, the nearby metal or pair of metals whose spheres gain most s electrons in r²SCAN. Beside an H, those must also match the metals that hold the electrons in our DFT code. If that leaves no O or no metal, the most changed one is added, which is that within 4 Å whose 1s level the defect moves most, up or down. In, Ga and Zn count as bonded to O within 2.65, 2.35 and 2.5 Å, and to H within 2.45, 2.2 and 2.25, and H to O within 1.3.", "film's_making": "The film is modelled by 8 cubic, periodic and stoichiometric cells of 174 atoms, with no surface and no hydrogen of their own. A learned potential cooled each from a melt, at 10 K/ps from 1,900 to 700 K, at no pressure. r²SCAN relaxed the cells to zero pressure, though a cube keeps a shear stress of about 1 GPa, and aged them: it put a vacancy (neutral, and +2) or a proton at each O, or a hydride beside each metal atom, relaxed, undid that and relaxed again, and kept any form that was over 0.04 eV lower with no O–O or metal–metal bond. A wider search can still find lower ones. A sputtered or ALD film isn't made so, and its structure may differ.", "known_errors": "Against PySCF's r²SCAN with all electrons in 11 small molecules, the gradients at In, Ga and Zn were on average 10 to 12% too small with the usual potentials, and 2 to 4% with semicore ones, which free the next s and p shells. With either they were about 4% too small at O, and 3% too large at H. In four cells of amorphous InGaZnO₄, semicore potentials raised In's by 10%, Ga's by 9% and Zn's by 4%. No value here is corrected for that. In five defects' cells with the usual potentials, a cutoff of 600 eV or four k-points moved an element's in r²SCAN by under 1% on average. No larger cell was tried, and no second code has repeated a film.", "lab_check": "Against seven measured couplings of Zn, Ga and O in crystalline oxides and hydroxides, r²SCAN's median miss was 20%, which misses our bar of 15%, LAK's 20% and HSE06's 18%. r²SCAN's were 20 to 26% too small at three Ga, 43% at the one Zn, and up to 17% too large at three O. With semicore potentials, which we tried afterwards, its median miss was 18%. We found none at In or H, or in a film.", "series": "Quadrupole couplings: added H atoms in amorphous In–Ga–Zn oxide (In:Ga:Zn = 3:2:1)", "cell": {"name": "cell 6, site 118", "atoms_with_no_defect": "In36 Ga24 Zn12 O102", "side_Å": 13.09, "film's_density_g/cm³": 6.15}, "charge": "−1", "hydrogen_is": "H on metal", "atoms_within_4_Å_of_the_defect_or_described_below,_by_their_numbers_in_this_cell,_xyz_in_Å": "H 174: 0.00 0.00 0.00; Zn 62: -0.62 0.77 1.31; In 32: -0.20 -0.76 -1.69; O 92: -0.19 -0.99 2.35; O 118: -0.23 2.36 -1.07; O 99: 1.75 0.26 -1.93; O 120: -0.17 -2.58 -0.52; In 14: 1.80 -1.31 1.74; O 157: -2.53 0.68 1.37; O 134: 0.36 2.29 1.92; Ga 54: 1.44 2.08 -1.73; O 100: -2.61 -1.14 -1.37; O 146: 2.73 -1.87 -0.02; O 79: -1.04 0.60 -3.13; In 31: -1.03 -2.95 1.42; Zn 60: 0.45 3.48 0.41; O 109: 2.73 0.48 2.37; In 21: -3.71 0.42 -0.26; Zn 69: -1.73 2.61 -2.25; O 113: 2.26 3.15 -0.43; Ga 39: 1.96 2.09 2.73; In 28: 3.41 -1.00 -1.83", "about_this_form": ["This form came from a search for H on metal, which usually isn't the lowest at this charge: in r²SCAN a hydroxyl beside a metal–metal bond is often lower.", "The film doesn't go back once this defect is undone, so its changes include a lasting rearrangement."], "nuclei": [{"nucleus": "²H of atom 174", "is": "an H on metal", "neighbours_(and_how_many_O_each_metal_has)": "Zn at 1.64 Å (3 O), In at 1.86 Å (5 O); nearest O at 2.56 and 2.61 Å", "C_Q_MHz": {"r²SCAN": 0.086, "LAK": 0.088, "HSE06": 0.088}, "η": {"r²SCAN": 0.12, "LAK": 0.11, "HSE06": 0.13}}, {"nucleus": "¹⁷O of atom 92", "is": "the most changed O within 4 Å", "neighbours_(and_how_many_O_each_metal_has)": "Zn at 2.09 Å (3 O), In at 2.11 Å (5 O), In at 2.11 Å (5 O), In at 2.33 Å (6 O)", "from_the_defect_Å": 2.56, "in_the_perfect_film": "Zn at 1.90 Å (4 O), In at 2.08 Å (5 O), In at 2.10 Å (6 O)", "moved_from_there_Å": 2.02, "in_the_perfect_film_in_r²SCAN": {"C_Q_MHz": 4.47, "η": 0.78}, "C_Q_MHz": {"r²SCAN": 1.7, "LAK": 1.62, "HSE06": -1.82}, "η": {"r²SCAN": 0.94, "LAK": 0.77, "HSE06": 0.96}}, {"nucleus": "⁶⁷Zn of atom 62", "is": "the nearest metal to an H on metal", "neighbours": "O at 1.91, 1.91 and 2.09 Å; H at 1.64 Å; nearest metal Zn at 3.05 Å", "from_the_defect_Å": 1.64, "in_the_perfect_film": "O at 1.90, 1.94, 1.95 and 2.09 Å; nearest metal Zn at 2.79 Å", "moved_from_there_Å": 0.74, "in_the_perfect_film_in_r²SCAN": {"C_Q_MHz": 21.9, "η": 0.36}, "C_Q_MHz": {"r²SCAN": 22.5, "LAK": 22.9, "HSE06": 23.3}, "η": {"r²SCAN": 0.65, "LAK": 0.61, "HSE06": 0.64}}], "other_atoms_within_4_Å": {"columns": "the atom (and its neighbours), its distance from the defect in Å, C_Q in MHz in the perfect film in r²SCAN, the same here in r²SCAN, LAK and HSE06, and η here in r²SCAN", "rows": ["In 32 (5 O and 1 H, was 6 O) 1.86 226 240 239 251 0.56", "O 118 (GaZn2, was GaZn3) 2.61 3.72 4.00 3.76 4.15 0.79", "O 99 (In2Ga) 2.62 5.50 5.32 4.96 5.56 0.41", "O 120 (In3) 2.64 5.63 5.40 5.08 5.62 0.41", "In 14 (5 O) 2.83 -106 252 248 265 0.46", "O 157 (InGaZn) 2.95 5.58 5.58 5.08 5.85 0.47", "O 134 (GaZn2) 3.01 -4.18 4.16 3.91 4.30 0.47", "Ga 54 (4 O) 3.06 -13.6 -13.0 -13.0 -13.7 0.34", "O 100 (In3Ga) 3.17 -2.80 -2.66 -2.55 -2.75 0.68", "O 146 (In3Zn) 3.31 2.06 2.19 2.07 2.35 0.69", "O 79 (In3Zn) 3.35 -3.39 3.79 3.61 3.98 0.99", "In 31 (6 O, was 5 O) 3.43 232 -154 -151 -163 0.76", "Zn 60 (4 O, was 5 O) 3.54 22.7 20.3 20.5 20.5 0.85", "O 109 (In2Ga) 3.64 5.13 4.98 4.55 5.25 0.40", "In 21 (5 O) 3.74 174 -138 -137 -148 0.95", "Zn 69 (5 O) 3.85 -8.3 -11.5 -11.7 -12.1 0.17", "O 113 (Ga2Zn) 3.91 4.92 4.75 4.34 4.97 0.91", "Ga 39 (4 O) 3.96 20.6 16.4 16.4 17.3 0.07", "In 28 (5 O) 4.00 -126 -111 -109 -115 0.95"]}, "run_times": ["r²SCAN ground state, with core levels and field gradients, in VASP, 2 runs (174 to 175 atoms): 574 to 874 s each on 16 vCPUs (AMD EPYC, Intel Xeon).", "LAK ground state, with core levels and field gradients, in VASP (175 atoms): 1,438 s on 16 vCPUs (AMD EPYC).", "HSE06 ground state, with core levels and field gradients, in VASP (175 atoms): 2,409 s on 16 vCPUs (AMD EPYC)."]}